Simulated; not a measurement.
{"formula": "PbBrF", "space_group": "P4/nmm", "property": "relaxed structure and ground state", "method": {"name": "BEEF-vdW", "program": "VASP 6.6.1", "in_general": "The crystal is relaxed with density functional theory in VASP, a plane-wave PAW code, using BEEF-vdW, a nonlocal van der Waals functional that was trained on molecules, solids and surfaces, with spin. DFT starts from a learned potential's guess (PET-MAD or PET-OMat) where that lies near the starting structure, and from the starting structure too where the guess goes far. A few collinear magnetic orders are tried wherever a moment survives, and the relaxation keeps the starting symmetry unless such an order lowers it. All this is at 0 K, for perfectly ordered crystals, without zero-point energy, spin–orbit coupling or a Hubbard U. VASP gives the energies, forces and stresses, and our own optimiser moves the atoms and the cell, with the stress corrected for the finite cutoff.", "caveats": ["Spin–orbit coupling, which is left out, may narrow this gap. In our tests on 186 insulators with lead, pooled over methods from PBE and r²SCAN to hybrids and G₀W₀, it took 0.3 eV off the gap in the median, and up to 1.4."]}, "values": {"volume_Å3_per_atom": 25.36, "density_g_per_cm3": 6.68, "formation_energy_eV_per_atom": -1.762, "band_gap_eV": 2.84, "least_direct_gap_eV": 2.84, "magnetic_order": "none"}, "structure": {"origin_choice": 2, "cell": {"a": 4.19, "c": 8.664}, "sites": [["Pb", "2c", 0.25, 0.25, 0.1763], ["Br", "2c", 0.25, 0.25, 0.6683], ["F", "2a", 0.75, 0.25, 0]], "relaxed_in": "BEEF-vdW", "starting_structure": "a measured one from the Crystallography Open Database", "before_relaxation": {"space_group": "P4/nmm", "origin_choice": 2, "cell": {"a": 4.18, "c": 7.59}, "sites": [["Pb", "2c", 0.25, 0.25, 0.195], ["Br", "2c", 0.25, 0.25, 0.65], ["F", "2a", 0.75, 0.25, 0]]}}, "measured": ["Measured at an unlisted temperature: a = 4.180 Å and c = 7.590 Å (Bannister, Mineralogical Magazine and Journal of the Mineralogical Society, 1935; COD 9011785). Cells that old were often given in kX units, and so may be 0.2% too short. The relaxed volume is 14.7% larger. In the measured cell, the relaxed fractional coordinates put every atom within 0.15 Å of its measured place."], "notes_on_the_results": {"notes": ["Relaxed PbBrF: space group P4/nmm, 6 atoms in the primitive cell, 25.36 Å³ per atom, 6.68 g/cm³", "Neighbours: Pb has 4 F at 2.59 Å and 4 Br at 3.25 Å [PbF₄Br₄ square antiprism]. Br has 4 Pb at 3.25 Å. F has 4 Pb at 2.59 Å.", "The strongest bonds, judged by their lengths, form layers, and the shortest contact between those is Br–Br at 4.16 Å.", "Formation energy: −1.762 eV per atom, from fcc Pb (space group Fm-3m), solid Br₂ (space group Cmce) and F₂ molecules.", "Magnetism: no moments survive from a start with parallel spins.", "Band gap (BEEF-vdW): 2.84 eV, direct, at Z. Spin–orbit coupling, which is left out, may narrow this gap. In our tests on 186 insulators with lead, pooled over methods from PBE and r²SCAN to hybrids and G₀W₀, it took 0.3 eV off the gap in the median, and up to 1.4."]}, "run_times": {"this_calculation": ["VASP, BEEF-vdW single point (6 atoms, 36 k-points, spin-polarised, light settings): 31 s on 16 vCPUs (AMD EPYC).", "The learned potential PET-OMat, finite-difference Hessian to precondition DFT's relaxation, 3 runs (6 atoms): 10 to 11 s each on 4 vCPUs (AMD EPYC), summing to 32 s.", "VASP, BEEF-vdW relaxation, 3 runs (6 atoms): from 62 s (36 k-points, 3 steps) to 2.7 min (36 k-points, 8 steps) on 16 vCPUs, summing to 5.6 min.", "VASP, BEEF-vdW single point with band energies (6 atoms, 64 k-points, bands at 87 k-points): 69 s on 16 vCPUs (Intel Xeon).", "Together these used 2.0 vCPU-hours."]}}